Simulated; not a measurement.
{"formula": "Sr2Pt4In3Bi", "space_group": "P-4m2", "property": "optical response and colour of a metal", "method": {"name": "r²SCAN", "program": "dft", "known_error": "In our tests on 21 metals, its reflectance near 633 nm missed the measured one by 4 percentage points in the median, but by 19 to 28 in copper, TiN and AuAl₂, and in an earlier test by 38 in VN."}, "notes": ["The spectrum is that of independent particles, without local fields or spin–orbit coupling. The free electrons' damping isn't calculated, but taken as 0.1 eV. The transitions between bands are smeared by 0.1 eV, and their lifetimes, which would smooth peaks and dips, are left out.", "A reflectance is a flat surface's at normal incidence, and the colour is that of its mirror reflection in daylight. They and ε are means over polarisations. The film is free-standing and has that mean ε, and the sunlight is AM1.5G. The sphere is far smaller than the wavelength, and a value for a range is a mean over photon energy.", "The lowest plasmon is taken as the first energy at which ε₁ rises through zero with an ε₂ under 2, or under 5 if that zero is sharp. The strongest peak of energy loss can lie far higher. Over 8 eV ε₁ often grazes zero, so the plasmon can be many eV wide, and another zero could have counted. Its energy hasn't been tested against measurement."], "structure": {"cell": {"a": 4.781, "c": 10.499}, "sites": [["Sr", "2g", 0, 0.5, 0.2327], ["Pt", "1a", 0, 0, 0], ["Pt", "1b", 0.5, 0.5, 0], ["Pt", "2g", 0, 0.5, 0.6306], ["In", "1c", 0.5, 0.5, 0.5], ["In", "2g", 0, 0.5, 0.8824], ["Bi", "1d", 0, 0, 0.5]], "relaxed_in": "r²SCAN", "starting_structure": "a calculated one from the Alexandria database"}, "values": {"unscreened_plasma_energy_of_free_electrons_eV": 4.09, "least_unscreened_plasma_energy_over_polarisations_eV": 2.19, "polarisation_of_plasmon_and_onset": "across c", "lowest_plasmon_eV": 10.85, "interband_onset_eV": null, "reflectance_percent": {"450 nm": 51, "550 nm": 64, "633 nm": 69, "650 nm": 70}, "permittivity_at_633_nm": {"ε1": -11, "ε2": 12}, "interband_ε2": {"0.5 eV": 77, "0.75 eV": 50, "1 eV": 43, "1.25 eV": 38, "1.5 eV": 25, "2 eV": 12, "3 eV": 6.4, "5 eV": 6.8}, "plasmonic_quality_−ε1/ε2_at_633_nm": 0.92, "colour_CIELAB": {"L*": 83, "a*": 3, "b*": 12, "C*": 12}, "sunlight_absorbed_by_an_opaque_piece_percent": 34, "daylight_through_a_10_nm_film_percent": 39, "width_of_hyperbolic_range_eV": 0.0, "absorption_of_a_small_sphere_in_water_um2_per_um3": {"400 to 700 nm": 29, "700 to 1350 nm": 3.8}, "mean_interband_ε2_from_800_to_2500_nm": 45}, "ground_state": {"method": "r²SCAN", "program": "dft", "energy_above_hull_meV_per_atom": 60, "magnetic_order": "none"}, "notes_on_the_results": {"notes": ["The free electrons' plasma energy is 4.09 eV (4.8 across c and 2.2 along c). The plasmon is given for light polarised across c, where the crystal conducts best. That polarisation's ε₁ first rises through zero at 4.08 eV, but with an ε₂ of 5.0 that is too damped to count as a plasmon. The lowest zero that is sharp, or has little loss, is the plasmon at 10.85 eV.", "Up to 8 eV, the mean ε₂ of the transitions between bands has a local peak of 7.0 at 5.4 eV. For light polarised across c, the ε₂ of the transitions between bands is already over 1 at 0.3 eV, the lowest energy that is looked at, so no onset is given. A clear window, in which it stays under 1 just above the plasmon, is looked for only where the plasmon lies under 5 eV.", "At 633 nm, depending on the polarisation, it reflects 71% across c and 66% along c, a contrast of 5 points.", "The absorption of a small sphere of it in water has no strong, clear peak between 0.5 and 5 eV. The sphere's plasmon needs ε₁ near −3.5 and a small ε₂.", "From 0.3 eV, the lowest energy that is looked at, to 1.20 eV, ε₁ is negative for one polarisation and positive for another, and that is the widest of several such stretches. But to count as hyperbolic it has to be larger in size than ε₂ in both, and no such range is 0.05 eV wide. Within that stretch it comes nearest at 0.30 eV, where ε is −161 + 186i across c and 33 + 96i along c."]}, "run_times": {"this_property": ["r²SCAN single point with independent-particle optics (10 atoms, 294 k-points, 147-point k-mesh for the optics, 173 bands, k·p interpolation between the k-points): 2.1 min on 4 vCPUs (AMD EPYC)."]}}